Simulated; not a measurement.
{"formula": "YAcCr2O8", "space_group": "F222", "property": "refractive index and optical absorption", "method": {"name": "r²SCAN+U by independent particles, moved to HSE06's gap, without excitons, local fields, phonons or spin–orbit coupling", "program": "dft", "known_error": "We have no test on magnets, and in our tests on 54 other crystals with direct gaps over 1.2 eV, it missed the refractive index measured below the gap by 3% on average."}, "notes": ["HSE06 can hold up moments and open a false gap in a compound that is really a metal, as many with one d electron or a mixed valence are.", "The onsets share the error of HSE06's gap. In our tests on 44 magnetic insulators of 3d metals, HSE06 missed the measured gap, mostly an edge of absorption, by 0.7 eV on average, and was usually too wide.", "Coordinates of k are in the reciprocal axes of the conventional cell.", "The remaining notes are on the crystal's structure and ground state.", "r²SCAN+U can choose the wrong magnetic order, or give one to a crystal that really has none.", "With a U, an order of the d orbitals can distort a crystal far more than it really does."], "caution": "Some of these results are doubtful; see the notes after them.", "values": {"refractive_index_at_long_wavelengths": 2.09, "electronic_permittivity": 4.36, "refractive_index_at_589_nm": 2.32, "refractive_index_at_589_nm_by_polarisation": {"along a": 2.44, "along b": 2.26, "along c": 2.26}, "birefringence_at_long_wavelengths": 0.15, "birefringence_at_589_nm": 0.187, "abbe_number": null, "onset_of_direct_absorption_at_1_per_μm_eV": 2.3, "onset_above_band_gap_eV": 0.17, "onset_of_direct_absorption_at_10_per_μm_eV": 2.39, "direct_absorption_at_589_nm_per_μm": 0, "efficiency_of_an_ideal_solar_cell_0.5_μm_thick_by_direct_absorption_percent": 12.5}, "structure": {"cell": {"a": 6.438, "b": 10.423, "c": 10.454}, "sites": [["Y", "4a", 0, 0, 0], ["Cr", "4b", 0, 0, 0.5], ["Cr", "4c", 0.25, 0.25, 0.25], ["Ac", "4d", 0.25, 0.25, 0.75], ["O", "16k", 0.092, 0.1552, 0.159], ["O", "16k", 0.1763, 0.0852, 0.585]], "relaxed_in": "r²SCAN+U (U = 1 eV on Cr)", "starting_structure": "a calculated one from the Alexandria database"}, "ground_state": {"method": "r²SCAN+U", "program": "dft", "energy_above_hull_meV_per_atom": 59, "magnetic_order": "ferromagnetic"}, "notes_on_the_results": {"notes": ["Every transition is moved up by 1.74 eV, which makes the least direct gap 2.24 eV, as in HSE06. The band gap in HSE06 is 2.12 eV, and without phonons nothing is absorbed between the two.", "The transition across r²SCAN+U's least direct gap, at the zone-boundary point k = (0, 1, 1), is forbidden or nearly so: its Kane energy 2|p|²/m is under 0.01 eV. No transition at that point up to 3.0 eV higher has a mean Kane energy of 1 eV.", "The polarisations' onsets lie close together: their spread, from where one reaches 1 per μm to where all do, is 0.05 eV.", "Up to 9 eV, the mean ε₂, smoothed by 0.1 eV, has 5 peaks, of which the lowest in energy and the most prominent are 3.7 at 2.6 eV, 2.7 at 4.7 eV, 2.5 at 5.7 eV and 5.2 at 8.1 eV.", "The mean index rises by 0.4682 from 656 to 486 nm, for an Abbe number of 2.8, which doesn't count, since the crystal absorbs at or near those wavelengths.", "Sunlight (AM1.5G) offers 12.0 mA/cm² above the band gap of 2.12 eV, of which a film 500 nm thick on a mirror, with no reflection at its front, absorbs 7.5 by direct transitions. With only the radiative loss of a perfect absorber with that gap, a film's efficiency would be 12.5%. That is as uncertain as the absorption near the edge.", "The shift exceeds the gap that it corrects, so the strength of the absorption near the edge is uncertain. Where that absorption is strong, the index is uncertain too, even at long wavelengths. In a magnet one shift for all transitions is crude, and those within an ion's own shell, which colour many such crystals, are missing.", "The remaining notes are on the crystal's structure and ground state.", "The crystal's structure is within 0.1 Å of space group I-4m2.", "The crystal's relaxation began in space group I-4m2 with 12 atoms in the primitive cell, and didn't keep that symmetry.", "In our tests on oxides of tetravalent or pentavalent Cr, so narrow a gap in r²SCAN with a U was typically a quarter of HSE06's. So it may be several times too narrow, though the only one that we could set against measurement was too wide."]}, "run_times": {"this_property": ["HSE06 single point with band energies (12 atoms, 45 k-points, bands at 6 k-points, spin-polarised): 88 s on 16 vCPUs (Intel Xeon).", "r²SCAN+U single point with independent-particle optics, 2 runs (12 atoms, 6×6×6 k-mesh, spin-polarised): 4.6 min (1 k-point for the optics, 44 empty bands) and 35 min (65 empty bands, k·p interpolation between the k-points) on 4 vCPUs (Intel Xeon).", "Together these used 3.0 vCPU-hours."]}}